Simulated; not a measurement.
{"formula": "K3PmTb2Se6", "space_group": "C2/m", "property": "effective masses", "method": {"name": "r²SCAN+rVV10 without spin–orbit coupling or phonons, as the bare bands' conductivity masses, averaged over each edge's carriers at 300 K", "program": "Our DFT code and BoltzTraP2 26.3.1", "known_error": "We have no test with 4f electrons in the core, and in our tests against HSE06 with spin–orbit coupling, r²SCAN's mean masses were 8% off for the electrons of 12 semiconductors and 13% off for the holes of nine, which were mostly too light."}, "notes": ["A carrier's mass is the harmonic mean over directions.", "The distance to the next band is the least at one k-point, among the states within 0.1 eV of the edge.", "Real 4f levels, which are left out, can lie within the gap, and then take the place of a band edge.", "Coordinates of k are in the reciprocal axes of the conventional cell.", "The remaining notes are on the crystal's structure and ground state.", "Pm and Tb are calculated as trivalent, with their 4f electrons held in the core, so those moments and levels are left out. Their PAW files are pslibrary's, regenerated with an added f projector that was set by agreement with VASP.", "The gap in r²SCAN+rVV10 is usually too narrow, but the 4f levels that are left out, above all Pr's and Tb's, can really lie inside a wide gap, and make the real one narrower still."], "structure": {"cell": {"a": 7.306, "b": 12.656, "c": 7.942, "beta": 107.87}, "sites": [["K", "2a", 0, 0, 0], ["K", "4g", 0, 0.3345, 0], ["Pm", "2d", 0, 0.5, 0.5], ["Tb", "4h", 0, 0.1668, 0.5], ["Se", "4i", 0.2311, 0, 0.7097], ["Se", "8j", 0.2395, 0.3306, 0.7101]], "relaxed_in": "r²SCAN+rVV10", "starting_structure": "a calculated one from the Alexandria database"}, "values": {"electron_mass_mₑ": 0.52, "electron_masses_by_direction_mₑ": {"along b": 0.46, "along a": 0.46, "normal to the ab plane": 0.72}, "electron_density_of_states_mass_mₑ": 1.3, "effective_density_of_conduction_states_at_300_K_per_cm3": 3.9e+19, "conduction_bottom_at": "zone-boundary point k = (0, 1, 0)", "distance_to_the_next_conduction_band_eV": 0.37, "hole_mass_mₑ": 0.7, "hole_masses_by_direction_mₑ": {"along a": 0.51, "along b": 0.51, "normal to the ab plane": 2.8}, "hole_density_of_states_mass_mₑ": 1.3, "effective_density_of_valence_states_at_300_K_per_cm3": 3.9e+19, "valence_top_at": "Γ", "distance_to_the_next_valence_band_eV": 0.0}, "ground_state": {"method": "r²SCAN+rVV10", "program": "our DFT code", "energy_above_hull_meV_per_atom": 1, "magnetic_order_without_4f_moments": "none"}, "notes_on_the_results": {"notes": ["Two bands meet at the valence top, to within 5 meV."]}, "run_times": {"this_property": ["Our DFT code, r²SCAN+rVV10 single point with band energies, 6 runs (12 atoms, 30 k-points): from 10 s (bands at 53 k-points) to 38 s (bands at 211 k-points) on 16 vCPUs (Intel Xeon), summing to 2.8 min.", "BoltzTraP2, band interpolation and Boltzmann transport (12 atoms, 6 bands, 772 irreducible k-points): 26 s on 4 vCPUs (AMD EPYC).", "Together these used 46 vCPU-minutes."]}}